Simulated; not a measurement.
{"formula": "MgGeF6·6H2O", "space_group": "P2_1/c", "property": "refractive index and optical absorption", "method": {"name": "r²SCAN+rVV10 by independent particles, moved to HSE06's gap, without excitons, local fields, phonons or spin–orbit coupling", "program": "dft", "known_error": "In our tests on three crystals of molecules or rare-gas atoms the refractive index was 6 to 9% too high, partly because their relaxed cells are denser than the measured ones."}, "notes": ["The onsets rest on HSE06's gap, which is too narrow in such crystals, and leave out excitons, which lower a real edge and so take back much of that error, or reverse it. In our two tests, that gap lay 0.3 and 0.4 eV above the measured edge of absorption.", "The remaining notes are on the crystal's structure and ground state.", "In a crystal of molecules, the gap in r²SCAN+rVV10 was typically 35 to 45% narrower than by G₀W₀ in our tests."], "structure": {"cell": {"a": 6.423, "b": 9.378, "c": 8.455, "beta": 98.89}, "sites": [["Mg", "2a", 0, 0, 0], ["Ge", "2d", 0.5, 0, 0.5], ["O", "4e", 0.0565, 0.0483, 0.7756], ["O", "4e", 0.164, 0.1769, 0.0908], ["O", "4e", 0.2765, 0.6158, 0.5329], ["H", "4e", 0.0442, 0.5738, 0.8178], ["H", "4e", 0.2699, 0.7183, 0.5158], ["H", "4e", 0.1929, 0.0386, 0.7411], ["H", "4e", 0.2364, 0.1797, 0.2003], ["H", "4e", 0.2449, 0.235, 0.0271], ["H", "4e", 0.3839, 0.5996, 0.6252], ["F", "4e", 0.2539, 0.5958, 0.9765], ["F", "4e", 0.3682, 0.1539, 0.4027], ["F", "4e", 0.4489, 0.066, 0.6905]], "relaxed_in": "r²SCAN+rVV10", "starting_structure": "a measured one from the Crystallography Open Database"}, "values": {"refractive_index_at_long_wavelengths": 1.38, "electronic_permittivity": 1.89, "refractive_index_at_589_nm": 1.38, "refractive_index_at_589_nm_by_polarisation": {"along b": 1.37, "at 35° from a": 1.37, "at 43° from c": 1.4}, "birefringence_at_long_wavelengths": 0.022, "birefringence_at_589_nm": 0.022, "abbe_number": 100, "onset_of_direct_absorption_at_1_per_μm_eV": 7.41, "onset_above_band_gap_eV": 0.19, "onset_of_direct_absorption_at_10_per_μm_eV": 9.49, "direct_absorption_at_589_nm_per_μm": 0, "efficiency_of_an_ideal_solar_cell_0.5_μm_thick_by_direct_absorption_percent": 0.0}, "ground_state": {"method": "r²SCAN+rVV10", "program": "dft", "energy_above_hull_meV_per_atom": 6, "magnetic_order": "none"}, "notes_on_the_results": {"notes": ["Every transition is moved up by 1.42 eV, which makes the least direct gap 7.22 eV, as in HSE06. That is also its band gap.", "The transition across r²SCAN+rVV10's least direct gap, at Γ, is weak: its Kane energy 2|p|²/m is 0.42 eV, as a mean over polarisations. The first transition at that point whose mean Kane energy is 1 eV or more lies 1.98 eV higher.", "Some polarisation reaches 1 per μm at 7.26 eV, and at 7.86 eV all of them do, a spread of 0.60 eV. The first polarisation lies along b and the last at 37° from c, 90° apart.", "Up to 14 eV, the mean ε₂, smoothed by 0.1 eV, has peaks of 1.3 at 10.4 eV and 1.2 at 13.2 eV."]}, "run_times": {"this_property": ["HSE06 single point with band energies (52 atoms, 12 k-points, bands at 6 k-points): 36 s on 16 vCPUs (Intel Xeon).", "r²SCAN+rVV10 single point with independent-particle optics (52 atoms, 45 k-points, 245 bands, k·p interpolation between the k-points): 51 s on 16 vCPUs (Intel Xeon).", "r²SCAN+rVV10 single point with independent-particle optics (52 atoms, 45 k-points, 1 k-point for the optics, 90 empty bands): 22 s on 16 vCPUs (Intel Xeon).", "Together these used 29 vCPU-minutes."]}}